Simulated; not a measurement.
{"formula": "WSi2", "space_group": "I4/mmm", "property": "the elastic constants, and the bulk, shear and Young's moduli", "method": {"name": "small strains, starting from the crystal as relaxed in revPBE+D3", "program": "our DFT code", "run_in": "revPBE+D3", "as_run": ["Our DFT code strained the relaxed crystal, in revPBE+D3."], "in_general": "The cell is strained slightly along each independent direction, its atoms are relaxed, and the elastic constants are read from the stresses, in the ground state's own method and magnetic order. The moduli are Hill's means for a dense polycrystal at 0 K. They say how a perfect crystal gives at first, and nothing of when it yields or breaks. Our DFT code, VASP or ABINIT gives the forces and stresses, and our own scripts fit the constants to them. Outside our DFT code they also relax the atoms, and they correct VASP's stress for its cutoff."}, "notes": ["Our DFT code strained the relaxed crystal, in revPBE+D3."], "structure": {"cell": {"a": 3.171, "c": 7.759}, "sites": [["W", "2a", 0, 0, 0], ["Si", "4e", 0, 0, 0.3338]], "relaxed_in": "revPBE+D3", "starting_structure": "a measured one from the Crystallography Open Database"}, "values": {"bulk_modulus_in_GPa": 246, "shear_modulus_in_GPa": 217, "Young's_modulus_in_GPa": 504}, "notes_on_the_results": {"notes": ["Elastic constants in GPa (atoms relaxed under strains of about 2%, x along a and y in the plane of a and b): C₁₁ = 466, C₁₂ = 135, C₁₃ = 104, C₃₃ = 608, C₄₄ = 230, C₆₆ = 237.", "A polycrystal, by Hill's mean: bulk modulus 246 GPa, shear modulus 217 GPa, Young's modulus 504 GPa, Poisson's ratio 0.16."]}, "run_times": {"this_calculation": ["Our DFT code, revPBE+D3 relaxation in a fixed cell for the elastic constants, 4 runs (3 atoms, 23×23×23 k-mesh, 3 steps): 7 to 22 s each on 16 vCPUs, summing to 57 s."]}}